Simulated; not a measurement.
{"formula": "Sr2CoO4", "space_group": "I4/mmm", "property": "optical response and colour of a metal", "method": {"name": "r²SCAN+U (U = 2.3 eV on Co)", "program": "dft", "known_error": "In our tests on 21 metals, its reflectance near 633 nm missed the measured one by 4 percentage points in the median, but by 19 to 28 in copper, TiN and AuAl₂, and in an earlier test by 38 in VN."}, "notes": ["The spectrum is that of independent particles, without local fields or spin–orbit coupling. The free electrons' damping isn't calculated, but taken as 0.1 eV. The transitions between bands are smeared by 0.1 eV, and their lifetimes, which would smooth peaks and dips, are left out.", "A reflectance is a flat surface's at normal incidence, and the colour is that of its mirror reflection in daylight. They and ε are means over polarisations. The film is free-standing and has that mean ε, and the sunlight is AM1.5G. The sphere is far smaller than the wavelength, and a value for a range is a mean over photon energy. The dip is the lowest clear local minimum from 390 to 750 nm, and its place is only rough.", "These are the figures of the magnetic order that is given, and can change much with that order. The plasma energy and colour can be far off if the moments are false.", "The lowest plasmon is taken as the first energy at which ε₁ rises through zero with an ε₂ under 2, or under 5 if that zero is sharp. The strongest peak of energy loss can lie far higher.", "The remaining notes are on the crystal's structure and ground state.", "A real form can lie above another if it is made at high pressure or temperature. DFT can also misrank two forms, as r²SCAN puts rutile above anatase, and hcp Co above bcc.", "r²SCAN+U can choose the wrong magnetic order, or give one to a crystal that really has none."], "caution": "The crystal's structure or ground state is in some doubt; see the notes after the results.", "structure": {"cell": {"a": 3.884, "c": 12.195}, "sites": [["Sr", "4e", 0, 0, 0.3605], ["Co", "2a", 0, 0, 0], ["O", "4c", 0, 0.5, 0], ["O", "4e", 0, 0, 0.1549]], "relaxed_in": "r²SCAN+U (U = 2.3 eV on Co)", "starting_structure": "a calculated one from the Materials Project"}, "values": {"unscreened_plasma_energy_of_free_electrons_eV": 2.45, "least_unscreened_plasma_energy_over_polarisations_eV": 0.69, "polarisation_of_plasmon_and_onset": "across c", "lowest_plasmon_eV": 1.22, "interband_onset_eV": null, "width_of_clear_window_above_plasmon_eV": 0.0, "reflectance_percent": {"450 nm": 26, "550 nm": 38, "633 nm": 27, "650 nm": 24}, "permittivity_at_633_nm": {"ε1": 7.2, "ε2": 5.0}, "dip_in_reflectance": {"wavelength_nm": 660, "reflectance_percent": 23}, "interband_ε2": {"0.5 eV": 2.9, "0.75 eV": 1.4, "1 eV": 1.4, "1.25 eV": 0.94, "1.5 eV": 2.1, "2 eV": 6.0, "3 eV": 2.8, "5 eV": 1.8}, "colour_CIELAB": {"L*": 66, "a*": -13, "b*": 13, "C*": 19}, "sunlight_absorbed_by_an_opaque_piece_percent": 69, "daylight_through_a_10_nm_film_percent": 50, "width_of_hyperbolic_range_eV": 0.75, "absorption_of_a_small_sphere_in_water_um2_per_um3": {"400 to 700 nm": 26, "700 to 1350 nm": 12}, "mean_interband_ε2_from_800_to_2500_nm": 1.4}, "ground_state": {"method": "r²SCAN+U", "program": "dft", "energy_above_hull_meV_per_atom": 11, "magnetic_order": "ferromagnetic", "kind_of_order_is_decided_in_this_method": false}, "notes_on_the_results": {"notes": ["The free electrons' plasma energy is 2.45 eV (3.0 across c and 0.7 along c). The plasmon is given for light polarised across c, where the crystal conducts best. With the transitions between bands, the lowest plasmon lies at 1.22 eV, where that polarisation's ε₁ rises through zero and ε₂, with the free electrons' part, is 1.6. By axis, the lowest plasmons are: 1.22 eV across c and 3.72 eV (a zero at 0.22 eV is too damped) along c.", "Up to 8 eV, the mean ε₂ of the transitions between bands has local peaks of 8.4 at 2.2 eV, 3.4 at 3.5 eV, 2.5 at 5.2 eV and 3.2 at 7.2 eV. For light polarised across c, the ε₂ of the transitions between bands is already over 1 at 0.3 eV, the lowest energy that is looked at, so no onset is given. But it falls under 1 higher up. Counting only energies below 5 eV, it stays there longest from 3.61 eV, and that stretch ends at 5.19 eV. It is over 1 at the plasmon, so no clear window, in which it would stay under 1, opens there.", "At 633 nm, depending on the polarisation, it reflects 24% across c and 33% along c, a contrast of 10 points by the unrounded values.", "Between 0.5 and 5 eV, a small sphere of it in water absorbs with its most prominent peak at 2.88 eV, where its cross-section for each volume is 39 μm² per μm³ and ε is −0.20 + 2.5i for the polarisation that absorbs most. The sphere's plasmon needs ε₁ near −3.5 and a small ε₂.", "From 0.3 eV, the lowest energy that is looked at, to 1.05 eV the crystal is hyperbolic: ε₁ is negative for one polarisation and positive for another, and in both larger in size than ε₂. The loss matters least at 0.60 eV, where ε is −20 + 6.6i across c and 6.6 + 0.48i along c. Its upper end is set by the negative ε₁, and just beyond it ε is −2.5 + 2.5i across c.", "The remaining notes are on the crystal's structure and ground state.", "One compound that might be among its lowest competing phases, Sr₅Co₄O₁₂ (from the Materials Project, space group P-3c1, with 126 atoms in its primitive cell), went uncalculated, so the energy above the hull may be too low.", "Another structure of this formula, one from the Materials Project in space group C2/m, lies 11 meV per atom below the crystal.", "The magnetic order is undecided, since the lowest states are too close to rank with confidence.", "The Co ions lie on a symmetry axis and, by a rough count from the net moment, may have their d level partly filled, and no run started from a Jahn–Teller distortion that alternates from ion to ion. So r²SCAN+U could have missed a gap that needs such a distortion, or an order of the orbitals or charges.", "The crystal comes out as a metal with its U, which suits insulators: a U favours moments, and an order of charges or orbitals that would open a gap can be missed."]}, "run_times": {"this_property": ["r²SCAN+U single point with independent-particle optics (7 atoms, 1,600 k-points, 45 empty bands, spin-polarised): 1.9 min on 16 vCPUs (AMD EPYC)."]}}